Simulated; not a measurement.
{"formula": "BaCa(CO3)2", "space_group": "P321", "property": "point defect", "of": {"defect": "Ho on Ca's site"}, "method": {"name": "r²SCAN supercell at one k-point, searched from several starting structures in PBEsol, corrected for its size, and set against HSE06's band edges, with the 4f electrons of Ho held in the core, as many as Ho³⁺ has", "program": "VASP 6.6.1, with our DFT code for the band edges and the permittivity, and pydefect 0.10.1 for the correction", "known_error": "This sort of defect wasn't checked systematically, but donors' levels deeper than 0.1 eV were 0.4 eV from measured ones on average, and anion vacancies' 0.6 eV; any level at which the 4f shell of Ho gains or loses an electron is missing, and so is any charge that needs one; formation energies were 0.5 eV off for Schottky and Frenkel pairs, nearly all in halides, and a like calculation of neutral oxygen vacancies was 0.8 eV off."}, "notes": ["Charges from +1 to −1 were calculated, in a supercell of 90 atoms whose images lie 10.6 Å apart. There, at one mean-value k-point, away from Γ, VASP relaxed eleven defect structures with PBEsol, and then, with r²SCAN, the best at each charge that the defect held. A relaxation stops, often at its first step in the second functional, once it is predicted to gain under 4 meV more in the first or 8 meV in the second, and that gain is counted. One that runs out of steps may have up to 50 meV left. The size correction (after Kumagai and Oba) uses a static permittivity of 7.0 to 7.9 by axis.", "The 4f electrons of Ho are held in the core, so any band edge, level or trapping that they would bring is left out.", "This Ho has its usual valence at a charge of +1, so at −1 the last electrons may be trapped on the host's atoms beside it. Only the nearest neighbours are listed, so longer bonds may be left out. HSE06 often makes so wide a gap too narrow, by a few tenths of an eV or, in the widest, by over 2 eV, so levels may lie further from one edge or both than is given, and one just inside the true gap may be missed. The edges' error also passes into the formation energies of charged states, and of those with a shallow or localised carrier.", "The remaining notes are on the crystal's structure and ground state.", "The gap in r²SCAN is typically 20 to 30% too narrow, by our tests."], "caution": "Some of these results are doubtful; see the notes after them.", "values": {"host_band_gap_eV": 6.1, "stable_charges": [1, -1], "transition_levels": [{"charges": "+1/-1", "above_valence_band_eV": 4.09, "below_conduction_band_eV": 2.0}], "formation_energy_with_fermi_level_at_valence_band_top_eV": {"+1": -2.69, "0": 2.13, "-1": 5.5}, "formation_energy_with_fermi_level_in_mid_gap_eV": 0.36, "growth_for_these_energies": {"favours_the_defect": "most", "chemical_potentials_from_elements_at_0_K_eV": {"Ho": -6.46, "Ca": -5.03}, "in_equilibrium_with": ["elemental C", "solid CaCO₃ from the Materials Project", "solid Ho₂(CO₃)₃ (structure by analogy)", "solid Ho₂O₂(CO₃) (structure by analogy)"]}}, "structure": {"cell": {"a": 8.69, "c": 6.125}, "sites": [["Ba", "3e", 0.3122, 0, 0], ["Ca", "3f", 0.6387, 0, 0.5], ["C", "2c", 0, 0, 0.2656], ["C", "2d", "1/3", "2/3", 0.1833], ["C", "2d", "1/3", "2/3", 0.6439], ["O", "6g", 0.0051, 0.8547, 0.2593], ["O", "6g", 0.1791, 0.6539, 0.1807], ["O", "6g", 0.1902, 0.5139, 0.6401]], "relaxed_in": "r²SCAN", "starting_structure": "a measured one from the Crystallography Open Database"}, "ground_state": {"method": "r²SCAN", "program": "our DFT code", "energy_above_hull_meV_per_atom": 0, "magnetic_order": "none"}, "notes_on_the_results": {"notes": ["Aligned by the mean electrostatic potential, HSE06's valence-band top lies 0.88 eV below r²SCAN's, and its conduction-band bottom 0.47 eV above r²SCAN's, whose gap is 4.75 eV with the supercell's settings. Unless it is said below, a deep level stays put while those edges move, so its depth changes by that edge's shift.", "The level (+1/−1) takes more than one electron at once (negative U), and there the charge 0 lies 0.73 eV higher.", "At a charge of +1, it has 8 O at 2.26 to 2.46 Å, where Ca had 8 O at 2.37 to 2.58 Å. At a charge of −1, it has 8 O at 2.14 to 2.54 Å, where Ca had 8 O at 2.37 to 2.58 Å.", "O₂ is taken as no richer than at 1000 K and 1 bar, and all else is at 0 K. With the Fermi level less than 2.69 eV above the valence-band top, or less than 0.60 eV below the conduction-band bottom, its energy is below zero, so it would form until it had pushed the Fermi level back.", "Another form of this crystal is 3 meV per atom lower, so this one may be unstable to a distortion that this supercell can't hold."]}, "run_times": {"this_property": ["Our DFT code, r²SCAN single point (30 atoms, 36 k-points): 22 s on 4 vCPUs (AMD EPYC).", "Our DFT code, HSE06 single point (30 atoms, 18 k-points): 71 s on 16 vCPUs (AMD EPYC).", "Our DFT code, r²SCAN single point with band energies (30 atoms, 60 k-points, bands at 4 k-points): 23 s on 4 vCPUs (AMD EPYC).", "Our DFT code, r²SCAN DFPT Γ-point phonons, permittivity and Born charges with their ground state (30 atoms, 36 k-points, further k-points of its own for the field's response): 93 s on 16 vCPUs (AMD EPYC).", "pydefect, finite-size charge corrections, 10 runs: 2 to 3 s each on 4 vCPUs, summing to 21 s.", "Its runs, timed or not, include those on the perfect crystal, and any on an element, but not those behind its hull of competing phases."]}}